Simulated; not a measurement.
{"formula": "Zr5CoZn4", "space_group": "P4/mmm", "property": "relaxed structure and formation energy", "method": {"name": "r²SCAN", "program": "dft", "known_error": "On magnetic metals in our tests, it missed measured formation enthalpies by 0.08 eV per atom and volumes by 2% on average. Its competing phases and elements may have used any of our builds. Put on one zero, their energies agreed within 0.13 meV per atom in nine of ten, but about one magnetic run in fifty ended in another state."}, "notes": ["A learned potential took the relaxation's first steps, and DFT finished it. No distortion of lower symmetry was looked for, except any that an order of spins or orbitals brings, so the crystal may be unstable against one.", "The hull is built from a list of measured and predicted phases of these elements, in the same method. Most of those were relaxed by a learned potential and then loosely by DFT, which in a few left the potential's cell as it was.", "In our tests the cohesive energies of 22 transition metals missed by 0.4 eV per atom on average, and a compound carries its elements' errors in proportion.", "The states at the Fermi level are averaged over about 0.1 eV.", "A label such as Zr1 counts that element's sites, in the structure's order.", "The formation energy is relative to ω-Zr (lower in r²SCAN than its usual form), ferromagnetic fcc Co (lower in r²SCAN than its usual form) and hcp Zn.", "Our list of phases has no other structure of this formula, so none was compared.", "r²SCAN puts the magnetic metals Cr, Fe and Co too low in energy beside many of their compounds, so one that has been made can seem unstable, most of all where that element is among its competing phases. In our tests, the formation energies of CoSb, Co₂P, Zr₂Co, HfCo₂, FeGe, FeSi and Cr₃Si lay about 0.1 to 0.2 eV per atom above measured ones, but those of Pt's alloys with Cr or Fe (CrPt₃, FePt, FePt₃ and Fe₃Pt) lay about as far below.", "r²SCAN can give a metal moments that are too large, or that the real one lacks, and can choose the wrong order."], "caution": "Some of these results are doubtful; see the notes after them.", "structure": {"cell": {"a": 3.289, "c": 16.639}, "sites": [["Zr", "1a", 0, 0, 0], ["Zr", "2g", 0, 0, 0.2027], ["Zr", "2g", 0, 0, 0.4056], ["Co", "1d", 0.5, 0.5, 0.5], ["Zn", "2h", 0.5, 0.5, 0.1012], ["Zn", "2h", 0.5, 0.5, 0.3044]], "relaxed_in": "r²SCAN", "before_relaxation": {"source": "a calculated one from the Alexandria database", "space_group": "P4/mmm", "cell": {"a": 3.302, "c": 16.636}, "sites": [["Zr", "1a", 0, 0, 0], ["Zr", "2g", 0, 0, 0.2041], ["Zr", "2g", 0, 0, 0.4084], ["Co", "1d", 0.5, 0.5, 0.5], ["Zn", "2h", 0.5, 0.5, 0.1017], ["Zn", "2h", 0.5, 0.5, 0.3058]]}}, "values": {"formation_energy_eV_per_atom": -0.311, "energy_above_hull_meV_per_atom": 10, "cohesive_energy_eV_per_atom": 4.22, "band_gap_eV": 0.0, "states_at_fermi_level_per_eV_per_atom": 0.48, "unenhanced_sommerfeld_coefficient_mJ_per_K2_per_mol_of_atoms": 1.14, "density_g_per_cm3": 7.16, "volume_Å3_per_atom": 18.0, "magnetic_order": "ferromagnetic", "kind_of_order_is_decided_in_this_method": false, "net_moment_μB_per_formula_unit": 1.45, "dimensions_of_bonding": 3, "is_polar": false, "nearest_neighbours_Å": {"Zr–Co": 2.81, "Zr–Zn": 2.87}, "neighbours": {"Zr1": "8 Zn at 2.87 Å and 6 Zr (4 at 3.29 and 2 at 3.37 Å)", "Zr2": "8 Zn (4 at 2.87 and 4 at 2.88 Å) and 6 Zr (4 at 3.29, 1 at 3.37 and 1 at 3.38 Å)", "Zr3": "4 Co at 2.81 Å, 4 Zn at 2.87 Å and 6 Zr (1 at 3.14, 4 at 3.29 and 1 at 3.38 Å)", "Co": "8 Zr at 2.81 Å, 2 Zn at 3.26 Å and 4 Co at 3.29 Å", "Zn1": "8 Zr at 2.87 Å and 6 Zn (4 at 3.29, 1 at 3.37 and 1 at 3.38 Å)", "Zn2": "8 Zr (4 at 2.87 and 4 at 2.88 Å), 1 Co at 3.26 Å and 5 Zn (4 at 3.29 and 1 at 3.38 Å)"}, "lowest_mixture_of_other_formulas": [{"formula": "ZrZn", "space_group": "Pm-3m", "share_of_atoms": 0.8, "formation_energy_eV_per_atom": -0.322, "structure_is_from": "the Materials Project"}, {"formula": "ZrCo", "space_group": "Pm-3m", "share_of_atoms": 0.2, "formation_energy_eV_per_atom": -0.318, "structure_is_from": "the Materials Project"}], "energy_above_that_mixture_meV_per_atom": 10}, "notes_on_the_results": {"notes": ["The magnetic order is undecided, since the lowest states are too close to rank with confidence."]}, "run_times": {"relaxation_and_ground_state": ["The learned potential PET-OMat, first guess at the structure, which DFT may not use (10 atoms): 11 s on 4 vCPUs (AMD EPYC).", "r²SCAN single point, 5 runs (10 atoms): from 11 s (288 k-points, light settings) to 44 s (392 k-points, spin-polarised, light settings) on 4 vCPUs (AMD EPYC), summing to 2.0 min.", "r²SCAN single point, 10 runs (spin-polarised): from 14 s (10 atoms, 576 k-points, light settings) to 92 s (40 atoms, 144 k-points, light settings) on 16 vCPUs, summing to 5.6 min.", "r²SCAN relaxation (10 atoms, 256 k-points, spin-polarised, 5 steps): 17 s on 16 vCPUs (AMD EPYC).", "r²SCAN single point with band energies (10 atoms, 484 k-points, bands at 141 k-points, spin-polarised): 21 s on 16 vCPUs (AMD EPYC).", "Together these used 1.8 vCPU-hours."]}}